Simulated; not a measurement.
{"formula": "KLiTcCl6", "space_group": "P-31c", "property": "band gap and magnetic moments under pressure", "method": {"name": "r²SCAN+rVV10, from cells of slightly less and more volume with the shape and atoms relaxed, at 0 K", "program": "dft", "known_error": "In our tests of r²SCAN on nine mostly stiff crystals without moments, the gap's dE/d ln V was on average 1.0 eV from the measured one and its dE/dP 7 meV per GPa, though a soft crystal's error per GPa can be many times that, and those tests say nothing of a magnet's slopes."}, "notes": ["The remaining notes are on the crystal's structure and ground state.", "Without a U, the gap in r²SCAN+rVV10 of a compound with moments on an open d shell can be several times too narrow.", "r²SCAN+rVV10 can choose the wrong magnetic order, or give one to a crystal that really has none."], "caution": "Some of these results are doubtful; see the notes after them.", "structure": {"cell": {"a": 6.355, "c": 13.505}, "sites": [["K", "2b", 0, 0, 0], ["Li", "2c", "1/3", "2/3", 0.25], ["Tc", "2d", "2/3", "1/3", 0.25], ["Cl", "12i", 0.0196, 0.375, 0.6488]], "relaxed_in": "r²SCAN+rVV10", "starting_structure": "a calculated one from the Alexandria database"}, "values": {"gap_slope_with_pressure_meV_per_GPa": -26.0, "gap_slope_with_log_volume_eV": 0.44, "least_direct_gap_slope_with_log_volume_eV": 0.5, "log_moment_slope_with_log_volume": 0.04, "hydrostatic_bulk_modulus_GPa": 17.1}, "ground_state": {"method": "r²SCAN+rVV10", "program": "dft", "energy_above_hull_meV_per_atom": 40, "band_gap_eV": 2.13, "magnetic_order": "antiferromagnetic"}, "notes_on_the_results": {"notes": ["With 2% less and more volume (steps of 0.02 in ln V), and the shape and atoms relaxed, in the same magnetic order, the pressure changes by +0.36 and −0.32 GPa, which is a bulk modulus of 17.1 GPa. Each 1% of volume changes a by 0.16% and c by 0.68%.", "The r²SCAN+rVV10 gap changes by −9 meV when squeezed and by +9 meV when stretched, so dE/d ln V is 0.44 eV and dE/dP is −26.0 meV per GPa.", "The least direct gap changes by −11 meV when squeezed and by +9 meV when stretched, so its dE/d ln V is 0.50 eV and its dE/dP is −29.4 meV per GPa.", "The integral of the spin density's size, which is 0.36 μB per atom, changes by −0.08% when squeezed and by +0.08% when stretched, so d ln m/d ln V is 0.04.", "A slope of under 1 eV in the volume is within the method's error, so even its sign is unsure."]}, "run_times": {"this_property": ["r²SCAN+rVV10 relaxation in a fixed cell, 9 runs (36 atoms, 54 k-points, spin-polarised): from 85 s (2 steps) to 3.0 min (4 steps) on 16 vCPUs (Intel Xeon), summing to 19 min.", "r²SCAN+rVV10 single point with band energies, 3 runs (36 atoms, 54 k-points, bands at 22 k-points, spin-polarised): 66 to 83 s each on 16 vCPUs (Intel Xeon), summing to 3.8 min.", "Together these used 6.2 vCPU-hours."]}}